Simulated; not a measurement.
{"formula": "SrAu5", "space_group": "P6/mmm", "property": "optical response and colour of a metal", "method": {"name": "r²SCAN", "program": "dft", "known_error": "In our tests on 21 metals, its reflectance near 633 nm missed the measured one by 4 percentage points in the median, but by 19 to 28 in copper, TiN and AuAl₂, and in an earlier test by 38 in VN."}, "notes": ["The spectrum is that of independent particles, without local fields or spin–orbit coupling. The free electrons' damping isn't calculated, but taken as 0.1 eV. The transitions between bands are smeared by 0.1 eV, and their lifetimes, which would smooth peaks and dips, are left out.", "A reflectance is a flat surface's at normal incidence, and the colour is that of its mirror reflection in daylight. They and ε are means over polarisations. The film is free-standing and has that mean ε, and the sunlight is AM1.5G. The sphere is far smaller than the wavelength, and a value for a range is a mean over photon energy. The dip is the lowest clear local minimum from 390 to 750 nm, and its place is only rough.", "r²SCAN puts the filled d bands of Au too high, so any transitions from them begin too low, in a true metal by some tenths of an eV.", "The lowest plasmon is taken as the first energy at which ε₁ rises through zero with an ε₂ under 2, or under 5 if that zero is sharp."], "caution": "The crystal's structure or ground state is in some doubt; see the notes after the results.", "structure": {"cell": {"a": 5.662, "c": 4.607}, "sites": [["Sr", "1a", 0, 0, 0], ["Au", "2c", "1/3", "2/3", 0], ["Au", "3g", 0.5, 0, 0.5]], "relaxed_in": "r²SCAN", "starting_structure": "a measured one from the Crystallography Open Database"}, "values": {"unscreened_plasma_energy_of_free_electrons_eV": 6.25, "least_unscreened_plasma_energy_over_polarisations_eV": 5.12, "polarisation_of_plasmon_and_onset": "along c", "lowest_plasmon_eV": null, "interband_onset_eV": null, "reflectance_percent": {"450 nm": 49, "550 nm": 62, "633 nm": 62, "650 nm": 61}, "permittivity_at_633_nm": {"ε1": -3.3, "ε2": 11}, "dip_in_reflectance": {"wavelength_nm": 660, "reflectance_percent": 61}, "interband_ε2": {"0.5 eV": 38, "0.75 eV": 15, "1 eV": 10, "1.25 eV": 8.9, "1.5 eV": 7.9, "2 eV": 12, "3 eV": 6.5, "5 eV": 5.0}, "plasmonic_quality_−ε1/ε2_at_633_nm": 0.29, "colour_CIELAB": {"L*": 82, "a*": 5, "b*": 11, "C*": 12}, "sunlight_absorbed_by_an_opaque_piece_percent": 33, "daylight_through_a_10_nm_film_percent": 41, "width_of_hyperbolic_range_eV": 0.0, "absorption_of_a_small_sphere_in_water_um2_per_um3": {"400 to 700 nm": 28, "700 to 1350 nm": 6.6}, "mean_interband_ε2_from_800_to_2500_nm": 13}, "ground_state": {"method": "r²SCAN", "program": "dft", "energy_above_hull_meV_per_atom": 0, "magnetic_order": "none"}, "notes_on_the_results": {"notes": ["The free electrons' plasma energy is 6.25 eV (5.1 across c and 8.1 along c). The plasmon is given for light polarised along c, where the crystal conducts best. That polarisation's ε₁ first rises through zero at 6.34 eV, but with an ε₂ of 2.8 that is too damped to count as a plasmon. With such a loss a zero counts only if its width is under a fifth of its energy, and this one's is 3.17 eV. That polarisation has no plasmon up to 22 eV.", "Up to 8 eV, the mean ε₂ of the transitions between bands has a local peak of 12 at 2.0 eV. For light polarised along c, the ε₂ of the transitions between bands is already over 1 at 0.3 eV, the lowest energy that is looked at, so no onset is given.", "At 633 nm, by axis, ε is 1.5 + 15i across c and −13 + 2.5i along c. Depending on the polarisation, it reflects 48% across c and 91% along c, a contrast of 43 points.", "Between 0.5 and 5 eV, a small sphere of it in water absorbs with its most prominent peak at 2.30 eV, where its cross-section for each volume is 42 μm² per μm³ and ε is −4.1 + 3.1i for the polarisation that absorbs most. By 5 eV that cross-section has risen further, to 72. The sphere's plasmon needs ε₁ near −3.5 and a small ε₂.", "From 3.89 eV to 5.01 eV, ε₁ is negative for one polarisation and positive for another, and that is the widest of several such stretches. But to count as hyperbolic it has to be larger in size than ε₂ in both, and no such range is 0.05 eV wide. Within that stretch it comes nearest at 4.04 eV, where ε is 0.52 + 5.8i across c and −1.4 + 4.6i along c.", "The remaining notes are on the crystal's structure and ground state.", "Learned potentials relaxed some other structures of this formula and put them higher, and DFT didn't calculate them, so one may still be lower."]}, "run_times": {"this_property": ["r²SCAN single point with independent-particle optics (6 atoms, 640 k-points, 42 empty bands): 23 min on 4 vCPUs (Intel Xeon 6975P-C)."]}}